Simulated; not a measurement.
{"formula": "PdAs2O6", "space_group": "P-31m", "property": "orbital make-up of the electronic states", "method": {"name": "r²SCAN, with Löwdin's projections of the states", "program": "our DFT code", "known_error": "In our tests on 61 crystals, our DFT code and VASP agreed within 0.05 eV on a centre and 1 point on a share nine times in ten, but another choice of orbitals often changes a share by 10 to 60% of itself, and typically moves a centre by 0.1 eV, or by 0.3 for an early metal's d and 0.7 for a metal's p."}, "notes": ["Our DFT code projects the states on free atoms' orbitals, made orthogonal by Löwdin's method, and our own script averages over energy, so counts and shares are approximate.", "A shell's centre is the mean energy of the middle 80% of its filled states, over all its element's atoms, and its marks are the means around their 10% and 90% points. Its count includes its share of the bonds, so a formally empty shell has one too.", "What a shell has below the lowest energy that is counted, as in the 2s bands of N, O and F, is left out, so its count can be short.", "Energies are from the valence-band top, and states are counted down to −12 eV, or −17 for As 4s. A shell may have gaps between its marks, so its centre is a mean and needn't be a level. Weight in a distant band can pull a mark far out, and the centre too.", "The shares of the highest filled and the lowest empty state are means over any states that are degenerate with them. Those within 0.3 eV can differ, since a flatter band nearby can outweigh that state.", "The rest of the states lies in shells that aren't named, such as most elements' outer s, or in no orbital, as between the atoms. Most metals' empty p shells aren't projected on, so their neighbours' counts and shares take in part of that weight.", "The remaining notes are on the crystal's structure and ground state.", "r²SCAN can choose the wrong magnetic order, or give one to a crystal that really has none."], "caution": "The crystal's structure or ground state is in some doubt; see the notes after the results.", "values": {"filled_shells": {"Pd 4d": {"electrons_per_atom": 8.4, "centre_eV": -1.75, "lower_mark_eV": -4.6, "upper_mark_eV": -0.3}, "As 4s": {"electrons_per_atom": 0.7, "centre_eV": -10.52, "lower_mark_eV": -12.2, "upper_mark_eV": -7.8}, "As 4p": {"electrons_per_atom": 1.2, "centre_eV": -6.42, "lower_mark_eV": -7.8, "upper_mark_eV": -3.9}, "O 2p": {"electrons_per_atom": 4.9, "centre_eV": -3.77, "lower_mark_eV": -7.6, "upper_mark_eV": -1.2}}, "shares_within_0.3_eV_of_the_valence_band_top_percent": {"Pd 4d": 48, "O 2p": 45, "As 4p": 1, "the rest": 6}, "shares_within_0.3_eV_of_the_conduction_band_bottom_percent": {"Pd 4d": 68, "O 2p": 22, "As 4s": 1, "As 4p": 1, "the rest": 7}, "shares_of_the_highest_filled_state_percent": {"O 2p": 49, "Pd 4d": 46, "As 4p": 1, "the rest": 5}, "shares_of_the_lowest_empty_state_percent": {"Pd 4d": 67, "O 2p": 18, "As 4s": 3, "As 4p": 1, "the rest": 10}}, "structure": {"cell": {"a": 4.842, "c": 4.688}, "sites": [["Pd", "1a", 0, 0, 0], ["As", "2d", "1/3", "2/3", 0.5], ["O", "6k", 0.3719, 0, 0.2838]], "relaxed_in": "r²SCAN", "starting_structure": "a calculated one from the Materials Project"}, "ground_state": {"method": "r²SCAN", "program": "our DFT code", "energy_above_hull_meV_per_atom": 0, "magnetic_order": "antiferromagnetic"}, "notes_on_the_results": {"notes": ["The remaining notes are on the crystal's structure and ground state.", "Without a U, the gap in r²SCAN of a compound with moments on an open d shell can be several times too narrow."]}, "run_times": {"this_property": ["Our DFT code, r²SCAN single point with density of states (18 atoms, 108 k-points, 1,014-point k-mesh for the density of states, spin-polarised): 18 s on 16 vCPUs (AMD EPYC)."]}}